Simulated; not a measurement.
{"formula": "Ba2Ta2O7", "space_group": "Cmcm", "property": "dielectric response", "method": {"name": "r²SCAN perturbation theory, at 0 K", "program": "our DFT code", "known_error": "In our tests against measurements, in r²SCAN, electronic permittivities under 5, in transition metals' compounds, were typically 10% off (4 crystals)."}, "notes": ["The indices and the reflectance, at normal incidence, hold well below the gap and above the vibrations, and the polarisability is by Clausius and Mossotti's relation. A single permittivity is a mean over directions, and the single index and the reflectance follow from the mean electronic permittivity. The principal indices are listed lowest first, and the birefringence is their spread.", "Tensors have x along a and y in the plane of a and b, and a Born tensor is that of the atom at its site's listed position, with a row for each direction of the field. An element's sites are numbered in the structure's order.", "The listed frequencies are harmonic, at Γ and transverse, with each degenerate set given once. Stability away from Γ wasn't calculated.", "The values leave out spin–orbit coupling.", "The remaining notes are on the crystal's structure and ground state.", "In a wide-gap oxide of Ti, V, Nb, Ta, Mo or W, the gap in r²SCAN is typically 0 to 15% below the measured edge of absorption, by our tests."], "caution": "Some of these results are doubtful; see the notes after them.", "values": {"static_permittivity": null, "electronic_permittivity": 4.32, "ionic_permittivity": null, "refractive_index": 2.08, "principal_refractive_indices": [2.004, 2.106, 2.122], "birefringence": 0.118, "reflectance_below_the_gap": 0.123, "electronic_polarisability_Å3_per_formula_unit": 20.4, "static_permittivity_tensor": null, "electronic_permittivity_tensor": [[4.43, 0, 0], [0, 4.02, 0], [0, 0, 4.5]], "born_charges_e": [{"site": "Ba1", "mean": 2.97, "tensor": [[2.94, 0, 0], [0, 2.85, 0], [0, 0, 3.12]]}, {"site": "Ba2", "mean": 2.62, "tensor": [[2.72, 0, 0], [0, 2.33, 0], [0, 0, 2.81]]}, {"site": "Ta1", "mean": 6.5, "tensor": [[7.04, 0, 0], [0, 6.08, 0], [0, 0, 6.38]]}, {"site": "Ta2", "mean": 7.01, "tensor": [[7.53, 0, 0], [0, 5.64, 0], [0, 0, 7.86]]}, {"site": "O1", "mean": -2.87, "tensor": [[-2.1, 0, 0], [0, -2.92, 1.28], [0, 1.56, -3.58]]}, {"site": "O2", "mean": -2.96, "tensor": [[-5.68, 0, 0], [0, -1.37, 0], [0, 0, -1.81]]}, {"site": "O3", "mean": -2.82, "tensor": [[-5.37, 0, 0], [0, -1.71, 0], [0, 0, -1.37]]}, {"site": "O4", "mean": -2.77, "tensor": [[-1.71, 0, 0], [0, -2.88, 1.65], [0, 1.8, -3.73]]}, {"site": "O5", "mean": -2.46, "tensor": [[-1.83, 0, 0], [0, -2.57, 0.99], [0, 1.04, -2.97]]}], "infrared_active_frequencies_cm-1": [20, 56, 71, 92, 106, 115, 115, 133, 157, 160, 161, 177, 229, 277, 280, 285, 312, 332, 341, 374, 433, 457, 483, 487, 515, 547, 591, 695, 767, 865], "permittivity_that_each_adds": null, "other_optical_frequencies_cm-1": [50, 52, 66, 70, 74, 110, 112, 113, 122, 128, 173, 192, 214, 222, 255, 270, 293, 297, 326, 331, 337, 347, 358, 359, 367, 424, 438, 465, 500, 598, 727, 799, 866], "highest_polar_longitudinal_frequency_cm-1": 869}, "structure": {"cell": {"a": 4.042, "b": 27.36, "c": 5.882}, "sites": [["Ba", "4c", 0, 0.2963, 0.25], ["Ba", "4c", 0, 0.5528, 0.25], ["Ta", "4c", 0, 0.1615, 0.25], ["Ta", "4c", 0, 0.9436, 0.25], ["O", "4a", 0, 0, 0], ["O", "4c", 0, 0.4501, 0.25], ["O", "4c", 0, 0.6519, 0.25], ["O", "8f", 0, 0.1012, 0.5023], ["O", "8f", 0, 0.2071, 0.0219]], "relaxed_in": "r²SCAN", "starting_structure": "a calculated one from the Materials Project"}, "ground_state": {"method": "r²SCAN", "program": "our DFT code", "energy_above_hull_meV_per_atom": 14, "magnetic_order": "none"}, "notes_on_the_results": {"notes": ["The static permittivity is too unsure to count as a result. A polar vibration, at 20 cm⁻¹, is too near zero to tell whether the crystal would distort, since for such a vibration a real frequency under 24 cm⁻¹ can't be told from an imaginary one. As calculated, the static permittivity would be 69.2 along a, 23.4 along b and 371 along c, with a mean of 155. The polar vibrations' mean frequency, weighted by what each adds and taken over inverse squares, is only roughly 24 cm⁻¹.", "The lowest optical vibration's kinetic energy is 49% Ba, 36% O and 16% Ta, and the highest one's 96% O.", "The structure's symmetry forbids piezoelectricity.", "The remaining notes are on the crystal's structure and ground state.", "Only estimates put some other structures of this formula higher, so one may still be lower. They rest partly on a stored DFT result in VASP's r²SCAN, shifted by a fit to the scale of our DFT code's r²SCAN, and partly on a structure that a learned potential relaxed, and DFT didn't."]}, "run_times": {"this_property": ["Our DFT code, r²SCAN DFPT Γ-point phonons, permittivity and Born charges with their ground state (22 atoms, 40 k-points, 384-point k-mesh for the field's response in a reduced basis): 18 min on 16 vCPUs (Intel Xeon)."]}}